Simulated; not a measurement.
{"step": "Ir(CH2CHCHCH2)(Cp)* → Ir(CH2CHCCH2)(Cp)* + H*", "covered_by": "NH*, 14 in the cell, or 7.7 a nm²", "abbreviations": {"Cp": "cyclopentadienyl, C5H5"}, "face": "Ir(211)", "about": "Part of a network of reactions for the thermal atomic layer deposition of Ir on itself. The slab was cut from the crystal at rev-vdW-DF2's lattice (a = 3.859 Å), and is 8.5 Å thick, with its lowest 50% of atoms held. It has (111) terraces three atoms wide, between (100) steps. In rev-vdW-DF2's tests of this slab with Cl, CO and an adatom, a finer k-mesh than the energies' moved an energy of adsorption by up to 0.008 eV (0.4%), a wider cell (where the site was the same) by 0.009 eV (0.5%), and more held layers by 0.02 eV (1.2%), where the percentages are of those energies' mean size.", "method": "Plane-wave PAW DFT in our DFT code. rev-vdW-DF2 made the structures and vibrations, from starts that learned potentials proposed, and r²SCAN+rVV10, optB88-vdW and RPBE are single points on those structures. optB88-vdW is close kin to rev-vdW-DF2, so their agreement shows little. RPBE has no dispersion, so it binds large fragments too weakly, to the slab and to each other. A star marks what is adsorbed. Energies are electronic, with no zero-point energy unless they say so. PET-MAD ran with D3 dispersion. The slab is Ir120, with its lowest 60 atoms held, in a cell of 1.82 nm² by 27.5 Å, with a dipole correction. Its k-mesh is 2×2 shifted for structures and 2×2 shifted for energies, which are extrapolated from a Gaussian smearing of 0.2 eV. Each energy had a search for lower electronic states. rev-vdW-DF2's also tested for a magnet, and the other methods have spin only where it found one. In a bond or a structure the slab's atoms are marked (s) and the layer's (l), and z is from the slab's highest atom under the layer alone. Atoms count as bonded within 1.22 times the sum of their covalent radii plus 0.1 Å, and hollows of different stacking aren't told apart. Wavenumbers are with the slab held still, so by the reduced mass the stretch of a bond to one of its atoms is too low, by up to about half where that atom is much the lighter. The layer is held still too, so the stretch of a heavy atom's bond to one of its light atoms can be several times too low. The layer's copies are spectators, and whatever the equation names is added to them. Every structure has that same count, which stay whole on the slab but are arranged anew, and its energy is taken against the layer alone, as its own search arranged it, which needn't be the lowest way. What is added can squeeze the spectators into the rest of a small cell, which can cost more than on a wide face at this coverage. Only a metal atom that is added, bare or in a complex, may bond to spectators, and not if one of its ligands is their like. Any other bond to one counts as another species, and so as another step. Whether such a layer would form, or last at a process's temperature, isn't tested here. Each reactant and product is at its lowest found, in a cell of its own with the whole layer. But Ir(CH2CHCHCH2)(Cp)* was sought by landing the free molecule, so a lower form may lie behind a barrier. A path may pass through such a form, and the values still count from the given one.", "the_layer_alone_in_rev-vdW-DF2": {"copies_by_their_bonds": {"N to 2 Ir": 7, "N to 3 Ir": 7}}, "search": "The learned potential PET-MAD began 18 scans and 40 guesses with the bonds half made, tried tops in 80 further arrangements of the spectators, and refined the lowest. A further search put DFT's top on the clean face among the spectators. DFT tried only the lowest few paths, and a lower one may exist. Moves between sites, of the spectators too, are taken to be faster than the step.", "known_errors": ["Against 15 barriers of small molecules on Ru, Rh, Ir and NiAl, derived from measurements (three are those of functionals that match molecular beams, one of them RPBE), the mean absolute error was 0.41 eV (46% of the mean size) in rev-vdW-DF2, 0.50 (55%) in r²SCAN+rVV10, 0.35 (39%) in optB88-vdW and 0.16 (18%) in RPBE. On average rev-vdW-DF2 put the 7 from the gas 0.56 eV (77%) too low, the 5 splittings on the surface 0.29 eV (31%) too low and the 3 recombinations 0.28 eV (22%) too high. In rev-vdW-DF2, 29 differences between them of over 0.2 eV (0.87 on average) were 58% off, and 86% had the right sign. So rev-vdW-DF2 missed our pass mark (0.2 eV and 25%, with differences under 50% off and 85% right in sign). RPBE met it. Trends between faces are barely tested. No measured case had a halogen, a precursor or a large ligand, or was on Mo or a silicide.", "In all 26 whole reactions that were checked against tabulated enthalpies (of metal halides, carbonyls and RuO₄), all four methods put the way from the gaseous precursor to the film too far uphill, by a mean 1.6 to 1.9 eV a molecule (47% to 57% of the mean size). Their spread doesn't show this error, and how it's shared among the steps is unknown.", "That check is of clean faces. Among spectators only two values were checked, water's binding among O on Ru and CO's barrier to burning among O on Rh (with 0.44 of a layer, against the measured 0.5), and the mean absolute error was 0.18 eV (20% of the mean size) in rev-vdW-DF2, 0.33 (37%) in r²SCAN+rVV10, 0.18 (21%) in optB88-vdW and 0.27 (30%) in RPBE. These are too few for a pass.", "A lower arrangement may exist. A fragment that is no step's reactant has seldom had such a start.", "Of 161 random states and tops on covered faces, a search twice as long from another seed found one lower by over 0.1 eV for 29 (18%), by 1.12 eV at most, and only a higher one for 25. It found one for 1 of the 2 that had none.", "In 14 random cases with no spin in the narrower cells, VASP's r²SCAN+rVV10 gave the saddles' heights over their two ends within 0.008 eV of this program's on average (1.0% of their mean size), and 0.04 eV at worst."], "outcome": "The top is a saddle that was converged on DFT's forces, with a negative curvature along its mode. DFT relaxations from its two sides gave the structures before and after it. Those could stop at 0.05 eV/Å, so either may be a shelf and no true minimum.", "top_above_the_reactants_eV": {"covered": {"rev-vdW-DF2": 1.03, "r²SCAN+rVV10": 1.03, "optB88-vdW": 1.16, "RPBE": 1.09, "range": "0.13 eV, 12% of their mean size (0.13 eV without RPBE)"}, "clean": {"rev-vdW-DF2": 0.28, "r²SCAN+rVV10": 0.33, "optB88-vdW": 0.25, "RPBE": 0.28}}, "top_above_the_free_molecule_eV": {"covered": {"rev-vdW-DF2": -0.92, "r²SCAN+rVV10": -1.45, "optB88-vdW": -0.82, "RPBE": 1.81, "range": "3.26 eV, 261% of their mean size (0.63 eV without RPBE)", "signs": "differ, but only by RPBE's"}, "clean": {"rev-vdW-DF2": -4.18, "r²SCAN+rVV10": -4.78, "optB88-vdW": -4.05, "RPBE": -1.56}}, "rise_of_the_top_from_the_clean_face_eV": {"rev-vdW-DF2": 3.26, "r²SCAN+rVV10": 3.33, "optB88-vdW": 3.23, "RPBE": 3.37, "range": "0.14 eV, 4% of their mean size (0.10 eV without RPBE)", "signs": "agree"}, "rates": {"about": "By transition-state theory, at kT/h over the highest in free energy of the top and the two sides, with no tunnelling, diffusion or count of equivalent paths. Where two fragments meet, a constant is per site, and is to be multiplied by both coverages. The adsorbate's atoms vibrate harmonically on a rigid slab, with imaginary modes and those under 50 cm⁻¹ raised to that, which understates the entropy of what is loosely bound. They leave out the layer's own vibrations and the entropy of its arrangements. The products apart have no energy here, so no rise to them is counted.", "°C": [200, 300, 400], "forward": {"rev-vdW-DF2_zero_point_change_to_the_top_eV": -0.15, "rev-vdW-DF2_prefactor_over_the_top_at_300_°C_per_s": "4.5e+12", "log10_rate_constant_per_s": {"rev-vdW-DF2": [3.2, 4.9, 6.1], "r²SCAN+rVV10": [3.2, 4.9, 6.1], "optB88-vdW": [1.9, 3.8, 5.2], "RPBE": [2.5, 4.3, 5.6], "range": [1.3, 1.1, 0.9], "range_without_RPBE": [1.3, 1.1, 0.9]}}, "from_the_gas": {"about": "Of an ideal gas that is trapped at every collision, and then either leaves or takes this step, on 15 sites a nm². It assumes a free way to where the path begins, which may be a ready hole in the layer, so the real chance may be orders of magnitude lower.", "collisions_per_site_and_s_at_10_Pa": [4600.0, 4200.0, 3800.0], "log10_chance_per_collision_if_the_way_in_is_free": {"rev-vdW-DF2": [0.0, 0.0, 0.0], "r²SCAN+rVV10": [0.0, 0.0, 0.0], "optB88-vdW": [0.0, 0.0, -0.1], "RPBE": [-24.4, -21.1, -18.8], "range": [24.4, 21.1, 18.8], "range_without_RPBE": [0.0, 0.0, 0.1]}}}, "in_rev-vdW-DF2": {"apart": {"Ir(CH2CHCHCH2)(Cp)*": "Ir to 3 Ir; C to 1 Ir (×2)"}, "along_the_path": {"before": {"eV_against_the_top_on_the_structures_mesh": -0.22, "parting_C5–H6_Å": 1.12, "bonded": "Ir to 2 Ir; C to 2 Ir; C to 1 Ir"}, "top": {"eV_against_the_top_on_the_structures_mesh": 0.0, "parting_C5–H6_Å": 1.5, "bonded": "Ir to 2 Ir; C to 2 Ir; H to 1 Ir; C to 1 Ir"}, "after": {"eV_against_the_top_on_the_structures_mesh": -0.31, "parting_C5–H6_Å": 2.3, "bonded": "Ir to 2 Ir; C to 2 Ir; H to 1 Ir; C to 1 Ir"}}, "at_the_top": {"bonds_to_the_slab_Å": {"Ir1–Ir(s)": [2.75, 2.77], "C5–Ir(s)": [2.08, 2.15], "H6–Ir(s)": [1.66], "C7–Ir(s)": [2.13]}, "own_bonds_Å": {"Ir1–C2": 2.16, "C2–C5": 1.48, "C5–C7": 1.45, "Ir1–C9": 2.1, "C7–C9": 1.5, "Ir1–C12": 2.35, "Ir1–C14": 2.42, "C12–C14": 1.43, "Ir1–C16": 2.29, "C14–C16": 1.42, "Ir1–C18": 2.19, "C16–C18": 1.45, "Ir1–C20": 2.23, "C12–C20": 1.43, "C18–C20": 1.44}, "bader_charge_e": -0.18, "bader_charges_e": {"Ir1": 0.46, "C2": -0.09, "C5": -0.21, "C7": -0.08, "C9": -0.07, "C12": -0.09, "C14": -0.09, "C16": -0.09, "C18": -0.1, "C20": -0.1}, "work_function_eV": {"the_layer_alone": 3.64, "with_it": 3.35}, "wavenumbers_cm-1": "706i 46 72 90 99 122 129 188 232 267 288 298 330 350 432 478 546 550 553 580 672 720 783 786 797 802 808 810 816 854 873 887 929 979 993 996 1039 1046 1056 1064 1095 1099 1113 1202 1243 1315 1329 1332 1393 1399 1409 1416 1891 2857 2895 2949 2998 3021 3107 3118 3126 3139 3148", "to_the_nearest_spectators_Å": ["H10–H(l) 2.11", "H6–H(l) 2.12", "H6–N(l) 2.59"], "structure_Å": "Ir1 0.00 0.00 2.15; C2 -0.36 2.11 2.42; H3 -0.17 2.34 3.49; H4 -1.39 2.38 2.14; C5 0.67 2.66 1.50; H6 1.07 4.10 1.38; C7 1.94 1.97 1.58; H8 2.89 2.45 1.32; C9 1.90 0.81 2.54; H10 2.72 0.10 2.38; H11 1.93 1.15 3.60; C12 -0.72 -2.19 2.60; H13 -0.37 -3.06 2.04; C14 -1.92 -1.46 2.34; H15 -2.64 -1.69 1.55; C16 -1.97 -0.38 3.26; H17 -2.75 0.37 3.32; C18 -0.81 -0.46 4.13; H19 -0.60 0.18 4.98; C20 -0.04 -1.60 3.71; H21 0.87 -1.96 4.18; Ir(s) 0.79 1.36 -0.11; Ir(s) 1.19 -1.22 -0.03; Ir(s) 0.18 4.10 -0.02; H(l) 4.11 -0.71 1.00; H(l) 3.08 4.65 0.99; N(l) -1.20 5.23 0.88"}}, "notes": ["The two faces' tops are bound in unlike ways, so their difference includes a change of path.", "In RPBE the reactant lies above the free molecule at this structure, so barriers and rates from that state mean little there."], "doubts": ["The barrier to getting through the layer from the gas has no estimate here, and may be what limits this step."], "run_times": ["a search for a fragment's layers with the learned potential PET-MAD (200 atoms): 4,865 s on 16 vCPUs (AMD EPYC).", "anneals by molecular dynamics, and relaxations with a learned potential, and not DFT (148 atoms): 34 s on one shared H100.", "relaxations with a learned potential, and not DFT (148 atoms): 1 s on one shared H100.", "rev-vdW-DF2 relaxation of a slab in our DFT code, 4 runs (148 atoms): 391 to 1,111 s each on 16 vCPUs (AMD EPYC, Intel Xeon).", "rev-vdW-DF2 single point on a slab in our DFT code, with a search for lower electronic states, 4 runs (148 to 169 atoms): 205 to 816 s each on 16 vCPUs (AMD EPYC, Intel Xeon).", "a search for a fragment's poses with the learned potential PET-MAD (141 atoms): 1,799 s on 16 vCPUs (AMD EPYC).", "a search for a step's saddles with the learned potential PET-MAD, 3 runs (141 to 169 atoms): 693 to 3,407 s each on 16 vCPUs (AMD EPYC).", "a search for a fragment's poses among spectators with the learned potential PET-MAD (169 atoms): 2,087 s on 16 vCPUs (Intel Xeon).", "rev-vdW-DF2 search for a saddle and its ends in our DFT code, with the learned potential PET-MAD choosing the steps (169 atoms): 2,521 s on 16 vCPUs (AMD EPYC).", "r²SCAN+rVV10 single point on a slab in our DFT code, with a search for lower electronic states, 2 runs (148 to 169 atoms): 312 to 910 s each on 16 vCPUs (AMD EPYC, Intel Xeon).", "optB88-vdW single point on a slab in our DFT code, with a search for lower electronic states, 2 runs (148 to 169 atoms): 103 to 208 s each on 16 vCPUs (AMD EPYC, Intel Xeon).", "RPBE single point on a slab in our DFT code, with a search for lower electronic states, 2 runs (148 to 169 atoms): 74 to 128 s each on 16 vCPUs (AMD EPYC).", "rev-vdW-DF2 force constants of an adsorbate by finite differences in our DFT code, 4 runs (169 atoms): 1,402 to 3,992 s each on 16 vCPUs (AMD EPYC, Intel Xeon)."]}